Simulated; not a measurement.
{"formula": "Mg2CrB6", "space_group": "Pbam", "property": "electric field gradients and quadrupole couplings", "method": {"name": "r²SCAN", "program": "dft", "known_error": "In our tests on 74 crystals, none a known magnet or with a U, 83 quadrupole couplings lay typically 10% from the measured ones, but small ones can be far off, and in four salts with nearly degenerate d orbitals Fe's Mössbauer splittings were mostly 1.6 to 3 times too large."}, "notes": ["The gradients are for atoms at rest. Vzz is the tensor's principal value of largest size. A coupling is the size of eQVzz/h, for the isotope's tabulated quadrupole moment Q (Stone, IAEA, INDC(NDS)-0833, 2021). A site's number counts its element's sites in the structure's order.", "The gradients are those of the magnetic state, whose order, uneven filling of the orbitals or slight distortion can give a site a gradient or an asymmetry that the structure's symmetry forbids. Where it makes a site's atoms differ, the largest is given. An NQR line leaves out the hyperfine field of that order, which would split it.", "The remaining notes are on the crystal's structure and ground state.", "r²SCAN can give a metal moments that are too large, or that the real one lacks, and can choose the wrong order."], "caution": "Some of these results are doubtful; see the notes after them.", "values": {"sites": {"Mg1": {"Vzz_1e21_V_per_m2": -0.11, "asymmetry": 0.22, "isotope": "25Mg", "quadrupole_coupling_size_MHz": 0.509, "highest_NQR_line_MHz": 0.151}, "Mg2": {"Vzz_1e21_V_per_m2": -0.54, "asymmetry": 0.07, "isotope": "25Mg", "quadrupole_coupling_size_MHz": 2.58, "highest_NQR_line_MHz": 0.773}, "Cr": {"Vzz_1e21_V_per_m2": -2.43, "asymmetry": 0.52, "isotope": "53Cr", "quadrupole_coupling_size_MHz": 8.82, "highest_NQR_line_MHz": 4.61}, "B1": {"Vzz_1e21_V_per_m2": 1.05, "asymmetry": 0.91, "Vzz_axis": "along c", "isotope": "11B", "quadrupole_coupling_size_MHz": 1.03, "highest_NQR_line_MHz": 0.582}, "B2": {"Vzz_1e21_V_per_m2": 1.18, "asymmetry": 0.93, "Vzz_axis": "along c", "isotope": "11B", "quadrupole_coupling_size_MHz": 1.16, "highest_NQR_line_MHz": 0.656}, "B3": {"Vzz_1e21_V_per_m2": 1.89, "asymmetry": 0.2, "Vzz_axis": "along c", "isotope": "11B", "quadrupole_coupling_size_MHz": 1.85, "highest_NQR_line_MHz": 0.932}, "B4": {"Vzz_1e21_V_per_m2": 1.18, "asymmetry": 0.83, "Vzz_axis": "along c", "isotope": "11B", "quadrupole_coupling_size_MHz": 1.16, "highest_NQR_line_MHz": 0.64}, "B5": {"Vzz_1e21_V_per_m2": 1.17, "asymmetry": 0.8, "Vzz_axis": "along c", "isotope": "11B", "quadrupole_coupling_size_MHz": 1.15, "highest_NQR_line_MHz": 0.633}, "B6": {"Vzz_1e21_V_per_m2": -0.97, "asymmetry": 0.85, "Vzz_axis": "towards a neighbouring B", "isotope": "11B", "quadrupole_coupling_size_MHz": 0.954, "highest_NQR_line_MHz": 0.531}}}, "structure": {"cell": {"a": 8.873, "b": 11.083, "c": 3.368}, "sites": [["Mg", "4g", 0.0552, 0.1277, 0], ["Mg", "4g", 0.1757, 0.4137, 0], ["Cr", "4g", 0.1425, 0.6807, 0], ["B", "4h", 0.0193, 0.2889, 0.5], ["B", "4h", 0.0544, 0.5651, 0.5], ["B", "4h", 0.0945, 0.9741, 0.5], ["B", "4h", 0.1297, 0.8186, 0.5], ["B", "4h", 0.204, 0.2385, 0.5], ["B", "4h", 0.2447, 0.0794, 0.5]], "relaxed_in": "r²SCAN", "starting_structure": "a calculated one from the Open Quantum Materials Database"}, "ground_state": {"method": "r²SCAN", "program": "dft", "energy_above_hull_meV_per_atom": 0, "magnetic_order": "antiferromagnetic"}, "notes_on_the_results": {"notes": ["By Löwdin's projections, B2's p orbital along the axis of Vzz holds 0.90 electrons, and the two across it 0.94 each on average; B3's p orbital along the axis of Vzz holds 0.88 electrons, and the two across it 0.99 each on average; B4's p orbital along the axis of Vzz holds 0.94 electrons, and the two across it 0.94 each on average. These counts move charge from anions to cations, so they compare only between sites with like neighbours, and to about 0.03 electron. In our tests an imbalance of under 0.2 electron followed the gradient poorly.", "At Mg1, Mg2 and Cr, a coarser mesh of k-points may change the gradient by up to a quarter, or by 0.04 × 10²¹ V/m² where it is small.", "Where the asymmetry is near 1, Vzz's sign and axis say little."]}, "run_times": {"this_property": ["r²SCAN single point with electric field gradients, 2 runs (72 atoms, spin-polarised): 74 s (72 k-points) and 1.9 min (160 k-points) on 16 vCPUs (Intel Xeon).", "r²SCAN single point (72 atoms, 144 k-points, spin-polarised): 3.8 min on 16 vCPUs (Intel Xeon).", "Together these used 1.8 vCPU-hours."]}}